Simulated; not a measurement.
{"formula": "CrRh2Pd", "space_group": "R-3m", "property": "magnetic ordering temperature, exchange couplings and magnons", "method": {"name": "r²SCAN linear response, with a classical Monte Carlo", "program": "The DFT code and UppASD 6.0.2"}, "notes": ["The spins are turned slightly, with all the electrons free to relax, and the energy is mapped on E = −Σ J e·e over pairs of unit vectors, so a positive J favours parallel spins.", "The response is on a k-mesh of 900 points, with 92 empty bands and a smearing of 0.1 eV.", "The model leaves out anisotropy, which can hold a collinear order against a small gain.", "The Curie–Weiss temperature is much rougher than an ordering temperature, and can have the wrong sign where couplings compete.", "A coupling's neighbours are the number of such pairs that an atom of its first site has, on average.", "The remaining notes are on the crystal's structure and ground state.", "r²SCAN puts the magnetic metals Cr, Fe and Co too low in energy beside many of their compounds, so one that has been made can seem unstable, most of all where that element is among its competing phases.", "A non-collinear magnetic order, of which none was calculated, may be lower.", "r²SCAN can give a metal moments that are too large, or that the real one lacks, and can choose the wrong order."], "caution": "Some of these results are doubtful; see the notes after them.", "structure": {"cell": {"a": 2.708, "c": 26.237}, "sites": [["Cr", "3a", 0, 0, 0], ["Rh", "6c", 0, 0, 0.2556], ["Pd", "3b", 0, 0, 0.5]], "relaxed_in": "r²SCAN", "starting_structure": "a calculated one from the Alexandria database"}, "values": {"neel_temperature_K": null, "mean_field_temperature_K": null, "curie_weiss_temperature_K": -1270, "model_keeps_the_order": false, "magnon_bandwidth_meV": null, "mean_spins_with_what_they_induce_μB": {"Cr": 1.78}, "chief_couplings": [{"pair": "Cr–Cr", "distance_Å": 2.71, "neighbours": 4, "spins": "opposed", "J_meV": -81.8}, {"pair": "Cr–Cr", "distance_Å": 2.71, "neighbours": 2, "spins": "parallel", "J_meV": -15.6}, {"pair": "Cr–Cr", "distance_Å": 4.69, "neighbours": 2, "spins": "parallel", "J_meV": 1.7}, {"pair": "Cr–Cr", "distance_Å": 4.69, "neighbours": 4, "spins": "opposed", "J_meV": 0.7}, {"pair": "Cr–Cr", "distance_Å": 5.42, "neighbours": 4, "spins": "parallel", "J_meV": 5.4}, {"pair": "Cr–Cr", "distance_Å": 5.42, "neighbours": 2, "spins": "parallel", "J_meV": -3.5}, {"pair": "Cr–Cr", "distance_Å": 9.67, "neighbours": 8, "spins": "parallel", "J_meV": 1.1}, {"pair": "Cr–Cr", "distance_Å": 9.67, "neighbours": 4, "spins": "opposed", "J_meV": 0.4}]}, "ground_state": {"method": "r²SCAN", "program": "dft", "energy_above_hull_meV_per_atom": 80, "magnetic_order": "antiferromagnetic"}, "notes_on_the_results": {"notes": ["In this calculation it is a metal.", "All of one atom's couplings add up to: Cr +320 meV. In such a sum each counts as positive where it favours this order. The model fades them out between 7 and 14 Å, and each sum is of the faded ones, though the chief couplings are given whole. Pairs that the crystal's symmetry relates have different couplings in this order, which no Heisenberg model on a rigid lattice would give. One cause may be that the order strains the cell, so that the pairs' lengths differ from those listed by up to 0.04 Å. The couplings are therefore averaged for all but the magnons, and then add up to: Cr +136 meV. In the model, parallel spins lie 233 meV per spin above this order, with the structure held.", "Cooled in UppASD, the model ends in a spiral or canted state, 19 meV per spin below this order. That gain is 21.7% of the cooled state's energy. In that state the Cr–Cr pairs at 2.71 Å that are parallel in this order have a mean cosine of −0.45, and the Cr–Cr pairs at 2.71 Å that are opposed in this order have a mean cosine of −0.53.", "In a classical Monte Carlo (UppASD) the cooled state orders at 214 K, against 673 K in mean field. Since that state isn't the collinear order that was calculated, neither of its temperatures is given as a value. Couplings from small turns may not hold so far from the calculated order, so they suggest only that turning some spins would lower it. In two directions or three the order has next to no stiffness against a slow twist, since its couplings are weak there, or cancel. The Monte Carlo's figure then rests on what little holds the order together, and on the shape of the sample that was simulated, so it isn't given as a value. Whether and where the real crystal orders would also depend on quantum fluctuations and on the anisotropy, which is left out.", "The remaining notes are on the crystal's structure and ground state.", "In its magnetic order, a distortion strains the crystal by up to 1.1% and shifts atoms by up to 0.02 Å, which is averaged out in the structure that is given."]}, "run_times": {"this_property": ["r²SCAN single point (8 atoms, 144 k-points, spin-polarised, light settings): 18 s on 4 vCPUs (Intel Xeon).", "r²SCAN single point with exchange couplings (8 atoms, 900 k-points, spin-polarised): 41 min on 16 vCPUs (Intel Xeon).", "UppASD, classical Heisenberg Monte Carlo temperature scan with the model's ground state and spin waves (2 spins and 208 couplings per cell, supercells of some thousands of spins): 3.6 min on 16 vCPUs (AMD EPYC).", "Together these used 12 vCPU-hours."]}}